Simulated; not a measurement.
{"formula": "Cu4Au3Al2", "space_group": "P-1", "property": "electric field gradients and quadrupole couplings", "method": {"name": "r²SCAN", "program": "dft", "known_error": "These runs use's own PAW data, which differ from the ground state's."}, "notes": ["The gradients are for atoms at rest. Vzz is the tensor's principal value of largest size. A coupling is the size of eQVzz/h, for the isotope's tabulated quadrupole moment Q (Stone, IAEA, INDC(NDS)-0833, 2021). A site's number counts its element's sites in the structure's order.", "Spin–orbit coupling is left out, which can move the gradients at and beside Au. In our tests it moved some heavy elements' by next to nothing, and Bi's in Bi₂Se₃ by over half."], "caution": "Some of these results are doubtful; see the notes after them.", "values": {"sites": {"Cu1": {"Vzz_1e21_V_per_m2": 1.71, "asymmetry": 0.43, "isotope": "63Cu", "quadrupole_coupling_size_MHz": 9.07, "highest_NQR_line_MHz": 4.68}, "Cu2": {"Vzz_1e21_V_per_m2": -1.6, "asymmetry": 0.76, "isotope": "63Cu", "quadrupole_coupling_size_MHz": 8.52, "highest_NQR_line_MHz": 4.65}, "Au1": {"Vzz_1e21_V_per_m2": 12.6, "asymmetry": 0.6, "Vzz_axis": "at 38° to its shortest bond (to Al)", "isotope": "197Au", "quadrupole_coupling_size_MHz": 167, "highest_NQR_line_MHz": 88.5}, "Au2": {"Vzz_1e21_V_per_m2": -8.32, "asymmetry": 0.74, "Vzz_axis": "at 78° to its shortest bond (to Al)", "isotope": "197Au", "quadrupole_coupling_size_MHz": 110, "highest_NQR_line_MHz": 59.8}, "Al": {"Vzz_1e21_V_per_m2": 0.62, "asymmetry": 0.71, "isotope": "27Al", "quadrupole_coupling_size_MHz": 2.19, "highest_NQR_line_MHz": 0.609}}}, "structure": {"cell": {"a": 4.527, "b": 4.767, "c": 7.021, "alpha": 72.42, "beta": 77.53, "gamma": 62}, "sites": [["Cu", "2i", 0.1116, 0.7747, 0.6624], ["Cu", "2i", 0.3218, 0.3596, 0.9961], ["Au", "1a", 0, 0, 0], ["Au", "2i", 0.449, 0.1268, 0.6703], ["Al", "2i", 0.2309, 0.54, 0.3242]], "relaxed_in": "r²SCAN", "starting_structure": "a calculated one from the Alexandria database"}, "ground_state": {"method": "r²SCAN", "program": "dft", "energy_above_hull_meV_per_atom": 25, "magnetic_order": "none"}, "notes_on_the_results": {"notes": ["By Löwdin's projections in the DFT code, Au1's d orbitals hold 9.70 electrons, and dxy + dx²−y² − (dxz + dyz)/2 − dz² is +0.01, with z along the axis of Vzz; Au2's d orbitals hold 9.65 electrons, and dxy + dx²−y² − (dxz + dyz)/2 − dz² is 0.00, with z along the axis of Vzz. These counts move charge from anions to cations, so they compare only between sites with like neighbours, and to about 0.03 electron. A positive imbalance makes Vzz more positive, but uneven p orbitals, which aren't counted, often outweigh it.", "The gradient at Au1 and Au2 is less sure than the known error says. Those of linear gold(I) were 11 to 38% too small, and those of square-planar gold(III) up to 1.9 mm/s off, most of all where the measured one is near zero.", "At Cu1, Cu2 and Al, a coarser mesh of k-points may change the gradient by up to a quarter, or by 0.04 × 10²¹ V/m² where it is small."]}, "run_times": {"this_property": ["r²SCAN single point with electric field gradients (9 atoms, 3,366 k-points): 2.2 min on 16 vCPUs (Intel Xeon).", "r²SCAN single point with electric field gradients on a coarser k-mesh as a check (9 atoms, 1,456 k-points): 64 s on 16 vCPUs (Intel Xeon).", "r²SCAN single point (9 atoms, 792 k-points): 30 s on 16 vCPUs (AMD EPYC).", "Together these used 61 vCPU-minutes."]}}